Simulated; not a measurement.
{"formula": "Rb3SnBiSb2", "space_group": "Cm", "property": "Mössbauer parameters", "of": {"nucleus": "119Sn"}, "method": {"name": "r²SCAN+rVV10", "program": "dft", "known_error": "These runs use's own PAW data, which differ from the ground state's."}, "notes": ["The parameters are for atoms at rest. Velocities are for the γ ray of 23.87 keV. The splitting has the sign of eQVzz, for the excited level's tabulated quadrupole moment Q of −132 mb (Stone, IAEA, INDC(NDS)-0833, 2021).", "The isomer shift is against CaSnO₃ or SnO₂, from the density at the nucleus by a straight line that is fitted to the measured shifts of 27 sites. How well it ranks similar crystals hasn't been tested.", "Spin–orbit coupling is left out, which can move the gradients at and beside Sn, Bi and Sb. In our tests it moved some heavy elements' by next to nothing, and Bi's in Bi₂Se₃ by over half."], "caution": "The crystal's structure or ground state is in some doubt; see the notes after the results.", "structure": {"cell": {"a": 18.241, "b": 4.398, "c": 7.243, "beta": 96.77}, "sites": [["Rb", "2a", 0, 0, 0], ["Rb", "2a", 0.2922, 0, 0.7532], ["Rb", "2a", 0.5873, 0, 0.4923], ["Sn", "2a", 0.3784, 0, 0.2373], ["Bi", "2a", 0.9163, 0, 0.5025], ["Sb", "2a", 0.219, 0, 0.2491], ["Sb", "2a", 0.6662, 0, 0.0089]], "relaxed_in": "r²SCAN+rVV10", "starting_structure": "a calculated one, made by putting other elements into a structure from the Materials Project or the Crystallography Open Database and relaxing it with the learned potential PET-OMat"}, "values": {"sites": {"Sn": {"isomer_shift_mm_per_s": 2.42, "quadrupole_splitting_mm_per_s": 1.31, "Vzz_1e21_V_per_m2": -15.5, "asymmetry": 0.34, "Vzz_axis": "at 72° to its shortest bond (to Sb)"}}}, "ground_state": {"method": "r²SCAN+rVV10", "program": "dft", "energy_above_hull_meV_per_atom": 28, "magnetic_order": "none"}, "notes_on_the_results": {"notes": ["By Löwdin's projections in the DFT code, Sn's valence shell holds 1.64 s and 2.67 p electrons, of which the p orbital along the axis of Vzz holds 1.09 electrons, and the two across it 0.79 each on average. These counts move charge from anions to cations, so they compare only between sites with like neighbours, and to about 0.03 electron. In our tests such counts followed large changes of a gradient, but not always those of about 10%. In a few test crystals an s electron was worth about +3.6 mm/s of shift, and a p electron −0.4.", "The remaining notes are on the crystal's structure and ground state.", "The ground state's bands, in r²SCAN+rVV10, touch or overlap only slightly, and that functional can close a real gap."]}, "run_times": {"this_property": ["r²SCAN+rVV10 single point with electric field gradients (7 atoms, 1,500 k-points): 38 s on 16 vCPUs (Intel Xeon).", "r²SCAN+rVV10 single point with electric field gradients on a coarser k-mesh as a check (7 atoms, 756 k-points): 2.8 min on 4 vCPUs (Intel Xeon).", "r²SCAN+rVV10 single point (7 atoms, 360 k-points): 31 s on 16 vCPUs (Intel Xeon).", "Together these used 29 vCPU-minutes."]}}